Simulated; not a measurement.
{"formula": "Sc3RhAl3Si2", "space_group": "P-62m", "property": "Bader charges", "method": {"name": "r²SCAN, with Bader's analysis of the density", "program": "our DFT code", "known_error": "In our tests on over 100 crystals, our DFT code's and VASP's mean charges of an element differed by 0.01 e in the median, and by about 0.3 e at most, in perchlorates, where our DFT code's match a calculation with all the electrons."}, "notes": ["A Bader charge is not an oxidation state: in a salt it's usually smaller, and in an alloy it also counts how the atoms share the space.", "Our own script averages the atoms' charges, and gives any maximum of the density on a bond between two like atoms of a non-metal or metalloid to those atoms.", "Electrons between the atoms, as in an electride, count as an atom's unless the density has a maximum there."], "structure": {"cell": {"a": 6.592, "c": 4.057}, "sites": [["Sc", "3f", 0.4189, 0, 0], ["Rh", "1a", 0, 0, 0], ["Al", "3g", 0.7602, 0, 0.5], ["Si", "2d", "1/3", "2/3", 0.5]], "relaxed_in": "r²SCAN", "starting_structure": "a calculated one from the Open Quantum Materials Database"}, "values": {"mean_charges_e": {"Sc": 1.52, "Rh": -3.83, "Al": 1.46, "Si": -2.56}, "mean_basin_volumes_Å3": {"Sc": 11.3, "Rh": 32.9, "Al": 9.1, "Si": 29.2}}, "ground_state": {"method": "r²SCAN", "program": "our DFT code", "energy_above_hull_meV_per_atom": 0, "magnetic_order": "none"}, "run_times": {"this_property": ["Our DFT code, r²SCAN single point with Bader charges (9 atoms, 768 k-points): 28 s on 4 vCPUs (AMD EPYC)."]}}